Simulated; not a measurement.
{"formula": "Mg14FeSb", "space_group": "P-6m2", "property": "orbital make-up of the electronic states", "method": {"name": "r²SCAN, with Löwdin's projections of the states", "program": "our DFT code", "known_error": "In our tests on 61 crystals, our DFT code and VASP agreed within 0.05 eV on a centre and 1 point on a share nine times in ten, but another choice of orbitals often changes a share by 10 to 60% of itself, and typically moves a centre by 0.1 eV, or by 0.3 for an early metal's d and 0.7 for a metal's p."}, "notes": ["Our DFT code projects the states on free atoms' orbitals, made orthogonal by Löwdin's method, and our own script averages over energy, so counts and shares are approximate.", "A shell's centre is the mean energy of the middle 80% of its filled states, over all its element's atoms, and its marks are the means around their 10% and 90% points. Its count includes its share of the bonds, so a formally empty shell has one too.", "Energies are from the Fermi level, and states are counted down to −12 eV, or −17 for Sb 5s and Sb 5p. A shell may have gaps between its marks, so its centre is a mean and needn't be a level. Weight in a distant band can pull a mark far out, and the centre too.", "Densities of states are of both spins, and are converged to about 5%, except beside narrow peaks and in dips. Those at the Fermi level are averaged over about 0.1 eV, so beside a steep edge they take in its tail.", "These states are calculated without spin–orbit coupling, which would split Sb 5p.", "The remaining notes are on the crystal's structure and ground state.", "r²SCAN puts the magnetic metals Cr, Fe and Co too low in energy beside many of their compounds, so one that has been made can seem unstable, most of all where that element is among its competing phases.", "r²SCAN can give a metal moments that are too large, or that the real one lacks, and can choose the wrong order."], "caution": "Some of these results are doubtful; see the notes after them.", "values": {"filled_shells": {"Fe 3d": {"electrons_per_atom": 6.7, "centre_eV": -2.99, "lower_mark_eV": -4.0, "upper_mark_eV": -0.6}, "Sb 5s": {"electrons_per_atom": 1.9, "centre_eV": -9.8, "lower_mark_eV": -10.5, "upper_mark_eV": -4.3}, "Sb 5p": {"electrons_per_atom": 4.7, "centre_eV": -3.46, "lower_mark_eV": -5.6, "upper_mark_eV": -1.1}}, "states_at_the_fermi_level_per_eV_per_atom": 0.41, "mean_states_per_eV_per_atom_in_ranges_from_the_fermi_level": {"−1.5 to 0 eV": 0.42, "−0.3 to 0 eV": 0.45, "0 to 0.3 eV": 0.41, "0 to 1.5 eV": 0.48}, "shares_at_the_fermi_level_percent": {"Fe 3d": 18, "Sb 5p": 6, "the rest": 76}, "states_at_the_fermi_level_per_eV_per_atom_of_its_element": {"Fe 3d": 1.17, "Sb 5s": 0.016, "Sb 5p": 0.38}}, "structure": {"cell": {"a": 6.282, "c": 10.146}, "sites": [["Mg", "2g", 0, 0, 0.2506], ["Mg", "3j", 0.8341, 0.1659, 0], ["Mg", "3k", 0.8333, 0.1667, 0.5], ["Mg", "6n", 0.498, 0.502, 0.2419], ["Fe", "1c", "1/3", "2/3", 0], ["Sb", "1d", "1/3", "2/3", 0.5]], "relaxed_in": "r²SCAN", "starting_structure": "a calculated one from the Alexandria database"}, "ground_state": {"method": "r²SCAN", "program": "our DFT code", "energy_above_hull_meV_per_atom": 117, "magnetic_order": "ferromagnetic", "kind_of_order_is_decided_in_this_method": false}, "notes_on_the_results": {"notes": ["Within 1.5 eV of the Fermi level the density of states, per eV and atom and averaged over about 0.1 eV, is highest (0.54) at +1.10 eV. Within 1.5 eV of the Fermi level it is lowest (0.38) at −0.70 eV.", "The rest of the states lies in shells that aren't named, such as most elements' outer s, or in no orbital, as between the atoms. At the Fermi level it is so large that the named shells are a poor description. Most metals' empty p shells aren't projected on, so their neighbours' counts and shares take in part of that weight.", "The remaining notes are on the crystal's structure and ground state.", "The magnetic order is undecided, since an order that lay near or below parallel spins in rougher runs has no final run on this structure.", "A distortion to a lower symmetry strains the crystal by up to 0.4% and shifts atoms by up to 0.02 Å, which is averaged out in the structure that is given."]}, "run_times": {"this_property": ["Our DFT code, r²SCAN single point with density of states, 2 runs (32 atoms, 462-point k-mesh for the density of states, spin-polarised): 13 min (96 k-points) and 24 min (270 k-points) on 16 vCPUs (Intel Xeon)."]}}